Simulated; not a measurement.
{"film": "Ru", "face": "Ru(0001)", "precursor": "Ru(EtCp)(dmpd)", "co_reactants": ["CH3CH(CH3)OH"], "abbreviations": {"dmpd": "2,4-dimethylpentadienyl, C7H11", "Hdmpd": "2,4-dimethyl-1,3-pentadiene, C7H12", "EtCpH": "1-ethylcyclopentadiene, C7H10", "EtCp": "ethylcyclopentadienyl, C7H9"}, "about": "A calculated cycle of thermal atomic layer deposition (ALD), in growth on one face of the film itself, so it says nothing of nucleation on another material. Its values are calculated, and use a measurement only where they say so. The precursor and the process may never have been tried, and volatility wasn't calculated. * marks an adsorbed species, (g) a gas and (s) a solid. Formulas show which atoms are joined, and no multiple bonds.", "caveat": "In rev-vdW-DF2's tests of this slab with Cl, CO and an adatom, a finer k-mesh than the energies' moved an energy of adsorption by up to 0.01 eV (0.5%), a wider cell (where the site was the same) by 0.01 eV (0.6%), and more held layers by 0.07 eV (3.3%), where the percentages are of those energies' mean size.", "series": ["Thermal ALD on Ru(0001) with CH3CH(CH3)OH, in which the metal's precursor changes", "Thermal ALD on Ru(0001) from Ru(EtCp)(dmpd), in which the co-reactant changes", "Thermal ALD from Ru(EtCp)(dmpd) and CH3CH(CH3)OH, in which the film or its face changes"], "conditions": "Ru(EtCp)(dmpd) at 10 Pa for 2 s, then CH3CH(CH3)OH at 100 Pa for 10 s, each followed by 5 s in vacuum.", "method": {"slab": "The slab was cut from the crystal at rev-vdW-DF2's lattice (a = 2.711, c = 4.276 Å), and is 6.4 Å thick, with its lowest 50% of atoms held.", "dft": "Plane-wave PAW DFT in our DFT code. Each adsorbed fragment and each step was calculated alone on a slab about 11 to 14 Å wide. Learned potentials proposed poses and paths, and rev-vdW-DF2 gave the structures and the adsorbates' harmonic vibrations. r²SCAN+rVV10, optB88-vdW and RPBE are single points on those. optB88-vdW is close kin to rev-vdW-DF2, so their agreement shows little. RPBE has no dispersion, and can leave a molecule unbound on those structures, which acts as a false barrier to its landing, so its kinetics means little for bulky precursors.", "network": "The steps were listed by rule: the loss of each ligand, the scissions of small fragments, chosen transfers of H and of ligands, and the ways to volatile products. A step outside that list may be faster. A metal complex or silane that any of our cycles doses is taken only in the pose in which it lands, even where a step makes it on the face. Some have a form that is lower by 0.2 to about 2 eV, so such a step can be far too slow. A larger ligand breaks down only by the one or two routes that a rough search with the learned potential PET-MAD found easiest, and takes H in one order. That choice matters: for one Ru precursor, adding other cycles' carbon fragments cut the growth 7 to 600 times, and the precursor's own deposition thousands of times.", "rates": "Harmonic transition-state theory, on the adsorbates' own modes less a saddle's lowest, with those under 50 cm⁻¹ raised to that, and ideal gases with their full entropy. There's no tunnelling, and equivalent paths count once. Diffusion and a molecule's landing in its adsorbed state are assumed to have no barrier. An atom joins or leaves a solid, with no barrier, as a bare adatom. On a flat face a lone one usually lies well above the solid, so the last ligand may leave more easily at a real step or island. A metal atom can also do so with one of the face's O, as at a kink, and in a further run with one halogen. Either can give etching, which may or may not be real. Where DFT's layers of a compound film's own elements, or of Al or Zn, gather into islands, atoms also pass straight between those and the solids, which can speed etching as well as growth, though a step's values are a lone adatom's. Other atoms first have to leave theirs.", "simulation": "Our own mean-field rate equations, with 15 sites a nm² and nothing fitted to measurements, ran from the clean face for up to 100 cycles. Residues can go on building up for thousands, so even a growth that isn't marked as still changing may later fall, or stop. By-products never return, one with a metal, Si or B but no C or H leaves no faster than its vapour pressure in that functional allows (where it isn't also a reactant, and the calculated solids and 100 Pa of O2 can make it up; RPBE's is often many powers of ten above the others', and can give false etching), and the face keeps its structure. In a cycle, residues stay on top and block the face, and a solid that their chemical potentials favour is only noted. The precursor was also run by itself, on the steps that all its cycles on this face share, and once more with its metal's carbides, nitrides, oxides and phosphides free to grow and one atomic layer of the film within reach. Any carbon of its own can also become graphite, with no barrier, in a third such run, and in no other. In those three its own O, and its N except on a nitride, are crowded as its other fragments are. No other solid has a surface of its own, so the model can miss the growth of an oxide that ends a real window. The cycles ended sooner only where they repeated exactly, or were very slow to integrate. Any others are marked as still changing if their deposit varied by over 5% plus 0.005 atoms a nm² in the last 30, unless they swing. A swing's mean can depend on the time steps. Bare foreign adatoms that are under 1e-20 a site name no solid, unless the face also holds islands of them, or bare carbon chains.", "crowding": "A fragment's binding weakens as in DFT's layers of it, or of one with the same two or more atoms other than H, and steeply beyond the densest, which a small cell can make too sharp for a large ligand. Any other, and NH3, is raised by the layer's spreading pressure times its van der Waals footprint, and if it's volatile by at most its binding. Any attraction in DFT's layers is left out, unless single atoms gather into islands. A gas with a calculated vapour pressure counts as volatile above 1e-4 Pa, a sharp switch that can itself start or stop the growth. Only this cycle's own layers lend their curves, so another cycle on this face may crowd the same fragment differently. A molecule that may lie on top of the layer takes almost no room, so one that evaporates slowly can pile up past a layer. A metal complex's saddle is raised as its reactants are, and any other by the mean of its two sides. There are no hydrogen bonds between unlike species, so NH3 and H2O are hindered too much. In 5678 of our rev-vdW-DF2 calculations of a fragment or a saddle in a layer of another, made after this rule was chosen, the mean rise was 0.52 eV, and 0.80 eV by this rule, whose mean error was 0.50 eV (77% of the rises' mean size). 40% of those layers were of O, CO, Cl or F, and 75% on pure metals. A full layer can jam, since a step's products need their whole size in it, which can give a false lack of growth. Growth can be very sensitive to those sizes: making one residue 7% smaller cut one cycle's a hundredfold, and giving fragments that differ only in H their own sizes, in place of one, moved some onsets by over 200 K, in several functionals alike. The model also assumes that H crowds only H, that bare metal atoms crowd only each other, that a co-reactant's own O, N, halogen, Si, B, Al or Zn species crowd only each other (but for O beside a halide or oxide precursor), and that all the rest crowd each other. In DFT's layers those groups do crowd each other. The assumption stands in for a real layer's defects and for reactions on top of it, so the groups' amounts can add up to more than a real face holds. One further run has a single group. Where a layer was calculated in two cells, and its lone fragment binds more strongly in the wider one than in the narrower, that gain is left out, as is any smaller repulsion."}, "checks_against_measurements": ["This model missed our pass mark against published processes (70% of each outcome right, and temperatures within 50 K, better than guessing their median and 75% in order). So did an earlier version, whose cases guided its changes. It ran at its own doses, on flat faces, and is fitted to no case, but wasn't built blind to any. Growth counted, self-limited or not, at any temperature that the paper tried, unless one foreign solid stayed favoured. The figures are rev-vdW-DF2's. Its new cases are too few for a pass. Of 6 processes that grew the metal, it grew it in 3, but all of those are just old cases with one more dose. In 6 that grew an oxide or a nitride, it grew no metal, but nothing else either. For 7 precursors, its temperatures of decomposition were a mean 219 K from the published ones (42% of the absolute temperature; +162 K with its sign), or 120 K (23%; +40 K) if their carbon can become graphite, against 85 K for guessing their median. Many of the published ones are only upper bounds, and one is disputed. On the old cases, which are no test of the changes, it grew the metal in 19 of the 24 that did (RPBE in 4, and rev-vdW-DF2 in 2 if every adsorbate crowds every other), and wrongly in 3 of the 11 that didn't. It was off by 78 K (16%; +58 K) in 18 lowest reported temperatures of growth, against 47 K for guessing, and by 267 K (50%; +255 K) in 8 of decomposition, or 126 K (24%; +37 K) with graphite, against 86 K. Temperatures outside 50 to 650 °C count as those ends, and without graphite 9 of the 15 precursors didn't decompose below 650 °C. Most of the processes that grew the metal burn the ligands of Ru, Rh or Ir, and none confirms the model's growth from a chloride, or of a silicide or an aluminide.", "Against the tabulated enthalpies of 26 whole reactions of 12 precursors (halides, carbonyls and RuO₄), for each molecule of precursor, the mean absolute error was 1.57 eV (47% of the mean size) in rev-vdW-DF2, 1.59 (47%) in r²SCAN+rVV10, 1.94 (57%) in optB88-vdW and 1.76 (52%) in RPBE. Every one was too far uphill in every method, so the methods' spread doesn't show this error. VASP repeated three of them in all but RPBE, and was a further 0.05 to 0.36 eV uphill (2% to 13% of the error). In rev-vdW-DF2, 93 differences between them of over 0.3 eV (5.1 on average) were 15% off, and 95% had the right sign. So rev-vdW-DF2 missed our pass mark (0.5 eV and 15%). For 3 that burn two precursors' ligands, the mean absolute error was 5.53 eV (8.9% of the mean size) in rev-vdW-DF2, 4.46 (7.1%) in r²SCAN+rVV10, 5.67 (9.1%) in optB88-vdW and 4.88 (7.8%) in RPBE. So rev-vdW-DF2 missed our pass mark (the same).", "Against 15 barriers of small molecules on Ru, Rh, Ir and NiAl, derived from measurements (three are those of functionals that match molecular beams, one of them RPBE), the mean absolute error was 0.41 eV (46% of the mean size) in rev-vdW-DF2, 0.50 (55%) in r²SCAN+rVV10, 0.35 (39%) in optB88-vdW and 0.16 (18%) in RPBE. On average rev-vdW-DF2 put the 7 from the gas 0.56 eV (77%) too low, the 5 splittings on the surface 0.29 eV (31%) too low and the 3 recombinations 0.28 eV (22%) too high. In rev-vdW-DF2, 29 differences between them of over 0.2 eV (0.87 on average) were 58% off, and 86% had the right sign. So rev-vdW-DF2 missed our pass mark (0.2 eV and 25%, with differences under 50% off and 85% right in sign). RPBE met it. Trends between faces are barely tested. No measured case had a halogen, a precursor or a large ligand, or was on Mo or a silicide.", "Against 9 binding energies of H, O and small molecules on Ru, Rh and Ir, derived from measurements, the mean absolute error was 0.33 eV (29% of the mean size) in rev-vdW-DF2, 0.49 (43%) in r²SCAN+rVV10, 0.33 (29%) in optB88-vdW and 0.29 (25%) in RPBE. In rev-vdW-DF2, all of them were too strong. RPBE's error is mostly that of NH₃ and two alkanes, which it binds too weakly or not at all. In rev-vdW-DF2, 7 differences between them of over 0.2 eV (0.61 on average) were 25% off, and 100% had the right sign. So rev-vdW-DF2 missed our pass mark (0.2 eV and 25%, with differences under 50% off and 85% right in sign). Trends between faces are barely tested. No measured case had a halogen, a precursor or a large ligand, or was on Mo or a compound."], "this_network": {"fragments": 105, "steps": {"with a saddle": 134, "with no saddle on their lowest proposed path": 3, "with an estimated top": 3}, "layers": 12}, "how_steps_are_given": "Each functional's list is the reaction energy and the barrier (electronic, in eV), and log10 of the rate constant per second at 200, 300 and 400 °C. All are for the bare face, and count from reactants that lie apart, so crowding changes them. A rate is the constant times each reactant's coverage, and a landing's is for one site at its dose's pressure. The bonds and the prefactor are rev-vdW-DF2's, and the prefactor goes with the electronic barrier at 300 °C. The lists of fastest steps rank only scissions, chosen transfers and desorption, and not additions or most other reverse steps, which may be faster.", "cycle": {"simulation": "rev-vdW-DF2's at 400 °C", "outcome": "no growth of Ru, with solid C favoured", "route": "A closed route for one unit of film, which doesn't run at any useful rate. It's pieced together from the commonest steps in any of that simulation's cycles, with a preference for taking up a co-reactant and for ordinary by-products.", "net": {"reaction": "Ru(EtCp)(dmpd)(g) + 4 CH3CH(CH3)OH(g) → Ru(s) + 4 CH3C(CH3)O(g) + 7 C2H4(g)", "electronic energy, and free energy at 200, 300 and 400 °C with each gas at 1 bar, in eV": {"rev-vdW-DF2": [5.29, -0.56, -1.63, -2.69], "r²SCAN+rVV10": [5.95, 0.11, -0.97, -2.03], "optB88-vdW": [4.89, -0.96, -2.03, -3.09], "RPBE": [3.2, -2.65, -3.72, -4.78]}, "agreement": "The functionals agree on the sign at 300 °C, where they differ by up to 2.75 eV, or 132% of its mean size.", "by_other_methods": {"about": "Enthalpy at 298 K, partly from measurement. The gases and the solid's free atoms are in each method, in Gaussians, with rev-vdW-DF2's vibrations. The atoms condense by their elements' measured enthalpies of sublimation (CRC Handbook, 2000), and a compound forms from its elements in rev-vdW-DF2. It has no spin–orbit coupling, whose lowering of a heavy atom would put deposition further downhill. No rate or simulation uses it. Against the tabulated enthalpies of 12 reductions of gaseous halides and oxides by H₂, the mean absolute error was 0.46 eV (20% of the mean size) in ωB97M-V, 0.55 (23%) in ωB97M(2) and 0.35 (15%) in CCSD(T). So ωB97M-V missed our pass mark (0.5 eV and 15%). On the 26 reactions by which the slabs' methods were checked, the mean absolute error was 0.72 eV (21% of the mean size) in ωB97M-V, 0.85 (25%) in ωB97M(2) and 0.32 (9.4%) in CCSD(T). On the 3 that burn ligands, the mean absolute error was 1.68 eV (2.7% of the mean size) in ωB97M-V, 1.68 (2.7%) in ωB97M(2) and 0.32 (2.1%) in CCSD(T) (on the 1 that gave a value). No scored case had Rh or Ir.", "enthalpy_at_25_°C_eV": {"CCSD(T)": 4.92, "ωB97M-V": 4.52, "ωB97M(2)": 5.44}}}, "doses": [{"dose": "Ru(EtCp)(dmpd)", "sum": "Ru(EtCp)(dmpd)(g) + 8 CCHCHCCHC* + 7 CCHCHC* → Ru(s) + 7 CCHCHC(C)CHC* + 7 C2H4(g) + 9 CCHC*", "steps": [{"step": "Ru(EtCp)(dmpd)(g) → Ru(EtCp)(dmpd)*", "rev-vdW-DF2": [-1.49, 0.0, 3.7, 3.6, 3.6], "r²SCAN+rVV10": [-1.93, 0.0, 3.7, 3.6, 3.6], "optB88-vdW": [-1.49, 0.0, 3.7, 3.6, 3.6], "RPBE": [0.62, 0.62, -7.1, -5.9, -5.0]}, {"step": "Ru(EtCp)(dmpd)* → Ru(CH3C(CH)CHC(CH2)CH3)(EtCp)* + H*", "rev-vdW-DF2": [-2.95, 0.38, 10.8, 11.2, 11.5], "r²SCAN+rVV10": [-3.11, 0.36, 11.1, 11.4, 11.6], "optB88-vdW": [-2.75, 0.55, 9.0, 9.7, 10.2], "RPBE": [-1.98, 1.07, 3.5, 5.1, 6.3], "bonds_at_the_saddle": "C–H 1.45 Å", "log10_prefactor": 14.5}, {"step": "Ru(CH3C(CH)CHC(CH2)CH3)(EtCp)* → Ru(EtCp)* + CH3C(CH)CHC(CH2)CH3*", "rev-vdW-DF2": [-0.31, 0.37, 9.3, 9.9, 10.4], "r²SCAN+rVV10": [-0.4, 0.34, 9.7, 10.2, 10.6], "optB88-vdW": [-0.29, 0.43, 8.7, 9.4, 9.9], "RPBE": [-0.49, 0.33, 9.8, 10.3, 10.7], "bonds_at_the_saddle": "Ru–C 2.72 Å", "log10_prefactor": 13.2}, {"step": "Ru(EtCp)* → Ru(cyclo[C(CHCH3)CHCHCHCH])* + H*", "rev-vdW-DF2": [-0.16, 0.72, 6.3, 7.3, 8.1], "r²SCAN+rVV10": [-0.23, 0.71, 6.4, 7.4, 8.2], "optB88-vdW": [0.09, 0.83, 5.1, 6.3, 7.2], "RPBE": [0.87, 1.09, 2.3, 4.0, 5.3], "bonds_at_the_saddle": "C–H 1.62 Å", "log10_prefactor": 13.6}, {"step": "Ru(cyclo[C(CHCH3)CHCHCHCH])* → Ru* + cyclo[C(CHCH3)CHCHCHCH]*", "rev-vdW-DF2": [-0.47, 0.45, 7.8, 8.7, 9.4], "r²SCAN+rVV10": [-0.49, 0.44, 8.0, 8.9, 9.5], "optB88-vdW": [-0.51, 0.43, 8.1, 8.9, 9.6], "RPBE": [-0.56, 0.45, 7.9, 8.8, 9.4], "bonds_at_the_saddle": "Ru–C 2.54 Å", "log10_prefactor": 12.7}, {"step": "CH3C(CH)CHC(CH2)CH3* → CH3C(C)CHC(CH2)CH3* + H*", "rev-vdW-DF2": [-0.42, 0.18, 12.1, 12.3, 12.5], "r²SCAN+rVV10": [-0.47, 0.18, 12.1, 12.4, 12.5], "optB88-vdW": [-0.4, 0.21, 11.8, 12.1, 12.3], "RPBE": [-0.41, 0.2, 11.9, 12.2, 12.4], "bonds_at_the_saddle": "C–H 1.56 Å", "log10_prefactor": 13.9}, {"step": "CH3C(C)CHC(CH2)CH3* → CH3C(C)CHC(CH)CH3* + H*", "rev-vdW-DF2": [-0.51, 0.31, 10.9, 11.3, 11.6], "r²SCAN+rVV10": [-0.6, 0.26, 11.5, 11.8, 12.0], "optB88-vdW": [-0.42, 0.4, 10.0, 10.6, 11.0], "RPBE": [-0.48, 0.34, 10.6, 11.1, 11.4], "bonds_at_the_saddle": "C–H 1.48 Å", "log10_prefactor": 14.0}, {"step": "CH3C(C)CHC(CH)CH3* → CH3C(C)CHC(C)CH3* + H*", "rev-vdW-DF2": [-0.4, 0.16, 12.3, 12.5, 12.6], "r²SCAN+rVV10": [-0.44, 0.16, 12.4, 12.6, 12.7], "optB88-vdW": [-0.39, 0.19, 12.1, 12.3, 12.5], "RPBE": [-0.4, 0.17, 12.2, 12.4, 12.6], "bonds_at_the_saddle": "C–H 1.56 Å", "log10_prefactor": 13.9}, {"step": "cyclo[C(CHCH3)CHCHCHCH]* → cyclo[C(CHCH2)CHCHCHCH]* + H*", "rev-vdW-DF2": [-0.41, 0.56, 8.0, 8.8, 9.4], "r²SCAN+rVV10": [-0.52, 0.54, 8.2, 9.0, 9.6], "optB88-vdW": [-0.26, 0.66, 6.9, 7.9, 8.7], "RPBE": [-0.18, 0.69, 6.5, 7.6, 8.4], "bonds_at_the_saddle": "C–H 1.38 Å", "log10_prefactor": 13.7}, {"step": "cyclo[C(CHCH2)CHCHCHCH]* → cyclo[C(CHCH)CHCHCHCH]* + H*", "rev-vdW-DF2": [-0.18, 0.42, 9.8, 10.3, 10.7], "r²SCAN+rVV10": [-0.22, 0.42, 9.8, 10.4, 10.8], "optB88-vdW": [-0.1, 0.49, 9.0, 9.7, 10.2], "RPBE": [-0.09, 0.5, 8.9, 9.6, 10.1], "bonds_at_the_saddle": "C–H 1.59 Å", "log10_prefactor": 14.0}, {"step": "CH3C(C)CHC(C)CH3* → CH3C(C)CH* + CH3CC*", "rev-vdW-DF2": [0.49, 1.47, -1.6, 1.1, 2.9], "r²SCAN+rVV10": [0.43, 1.51, -2.0, 0.7, 2.6], "optB88-vdW": [0.57, 1.55, -2.4, 0.4, 2.4], "RPBE": [0.4, 1.47, -1.5, 1.1, 2.9], "bonds_at_the_saddle": "C–C 2.09 Å", "log10_prefactor": 14.0}, {"step": "cyclo[C(CHCH)CHCHCHCH]* → cyclo[C(CHC)CHCHCHCH]* + H*", "rev-vdW-DF2": [-0.24, 0.36, 10.5, 11.0, 11.4], "r²SCAN+rVV10": [-0.29, 0.35, 10.5, 11.0, 11.4], "optB88-vdW": [-0.18, 0.4, 10.0, 10.6, 11.0], "RPBE": [-0.21, 0.38, 10.2, 10.8, 11.2], "bonds_at_the_saddle": "C–H 1.61 Å", "log10_prefactor": 14.1}, {"step": "cyclo[C(CHC)CHCHCHCH]* → CHCHCHC(CH)CHC*", "rev-vdW-DF2": [0.29, 0.95, 3.1, 4.8, 6.0], "r²SCAN+rVV10": [0.22, 1.0, 2.5, 4.3, 5.5], "optB88-vdW": [0.44, 1.01, 2.5, 4.2, 5.5], "RPBE": [0.43, 1.0, 2.5, 4.3, 5.5], "bonds_at_the_saddle": "C–C 1.99 Å", "log10_prefactor": 13.1}, {"step": "CHCHCHC(CH)CHC* → CCHCHC(CH)CHC* + H*", "rev-vdW-DF2": [-0.34, 0.25, 11.5, 11.8, 12.1], "r²SCAN+rVV10": [-0.38, 0.25, 11.5, 11.8, 12.1], "optB88-vdW": [-0.31, 0.27, 11.2, 11.6, 11.9], "RPBE": [-0.33, 0.25, 11.4, 11.8, 12.0], "bonds_at_the_saddle": "C–H 1.60 Å", "log10_prefactor": 14.0}, {"step": "CCHCHC(CH)CHC* → CCHCHC(C)CHC* + H*", "rev-vdW-DF2": [-0.23, 0.34, 10.6, 11.2, 11.6], "r²SCAN+rVV10": [-0.27, 0.39, 10.1, 10.7, 11.2], "optB88-vdW": [-0.18, 0.29, 11.2, 11.6, 12.0], "RPBE": [-0.19, 0.18, 12.4, 12.6, 12.8], "bonds_at_the_saddle": "C–H 1.61 Å", "log10_prefactor": 14.2}, {"step": "CCHCHCCHC* → CCHCHC* + CHC*", "times": "2", "rev-vdW-DF2": [-0.03, 1.11, 2.3, 4.3, 5.7], "r²SCAN+rVV10": [-0.11, 1.12, 2.2, 4.2, 5.6], "optB88-vdW": [0.01, 1.16, 1.7, 3.8, 5.3], "RPBE": [-0.05, 1.13, 2.1, 4.1, 5.6], "bonds_at_the_saddle": "C–C 1.89 Å", "log10_prefactor": 14.0}, {"step": "CH3C(C)CH* → CH3C(C)C* + H*", "rev-vdW-DF2": [0.07, 0.63, 7.6, 8.6, 9.3], "r²SCAN+rVV10": [0.05, 0.65, 7.5, 8.5, 9.2], "optB88-vdW": [0.16, 0.71, 6.8, 7.9, 8.7], "RPBE": [0.14, 0.7, 6.9, 8.0, 8.7], "bonds_at_the_saddle": "C–H 1.66 Å", "log10_prefactor": 14.2}, {"step": "CH3C(C)C* → CH3CC* + C*", "rev-vdW-DF2": [-0.26, 0.82, 5.0, 6.5, 7.6], "r²SCAN+rVV10": [-0.4, 0.82, 5.1, 6.6, 7.6], "optB88-vdW": [-0.23, 0.82, 5.0, 6.5, 7.6], "RPBE": [-0.21, 0.84, 4.9, 6.4, 7.5], "bonds_at_the_saddle": "C–C 2.05 Å", "log10_prefactor": 13.8}, {"step": "CCHCHC* → CHCHC* + C*", "times": "9", "rev-vdW-DF2": [0.28, 1.3, -0.4, 1.9, 3.6], "r²SCAN+rVV10": [0.14, 1.3, -0.4, 2.0, 3.6], "optB88-vdW": [0.3, 1.33, -0.7, 1.7, 3.4], "RPBE": [0.34, 1.35, -1.0, 1.5, 3.2], "bonds_at_the_saddle": "C–C 2.00 Å", "log10_prefactor": 13.4}, {"step": "CHCHC* → CCHC* + H*", "times": "9", "rev-vdW-DF2": [0.09, 0.65, 7.6, 8.6, 9.3], "r²SCAN+rVV10": [0.06, 0.66, 7.5, 8.5, 9.2], "optB88-vdW": [0.17, 0.73, 6.7, 7.9, 8.7], "RPBE": [0.14, 0.7, 7.0, 8.1, 8.9], "bonds_at_the_saddle": "C–H 1.67 Å", "log10_prefactor": 14.3}, {"step": "CH3CC* → CH3C* + C*", "times": "2", "rev-vdW-DF2": [-0.33, 0.95, 3.1, 4.8, 6.0], "r²SCAN+rVV10": [-0.43, 0.98, 2.9, 4.6, 5.9], "optB88-vdW": [-0.35, 0.95, 3.2, 4.9, 6.1], "RPBE": [-0.28, 0.96, 3.0, 4.7, 5.9], "bonds_at_the_saddle": "C–C 2.07 Å", "log10_prefactor": 13.2}, {"step": "CCHCHCCHC* + C* → CCHCHC(C)CHC*", "times": "6", "rev-vdW-DF2": [0.17, 1.16, 0.6, 2.7, 4.3], "r²SCAN+rVV10": [0.28, 1.32, -1.2, 1.3, 3.0], "optB88-vdW": [0.17, 1.07, 1.5, 3.5, 4.9], "RPBE": [0.19, 1.01, 2.1, 4.0, 5.3], "bonds_at_the_saddle": "C–C 2.16 Å", "log10_prefactor": 12.9}, {"step": "CH3C* → CH2C* + H*", "times": "2", "rev-vdW-DF2": [-0.1, 0.47, 8.3, 8.9, 9.4], "r²SCAN+rVV10": [-0.18, 0.42, 8.8, 9.3, 9.8], "optB88-vdW": [-0.01, 0.56, 7.3, 8.1, 8.7], "RPBE": [0.08, 0.64, 6.5, 7.5, 8.2], "bonds_at_the_saddle": "C–H 1.61 Å", "log10_prefactor": 13.1}, {"step": "C* + H* → CH*", "times": "3", "rev-vdW-DF2": [-0.05, 0.79, 4.9, 6.4, 7.5], "r²SCAN+rVV10": [0.04, 0.86, 4.2, 5.8, 7.0], "optB88-vdW": [-0.11, 0.79, 5.0, 6.4, 7.5], "RPBE": [-0.12, 0.78, 5.1, 6.6, 7.6], "bonds_at_the_saddle": "C–H 1.62 Å", "log10_prefactor": 13.4}, {"step": "CH* + C* → CHC*", "times": "3", "rev-vdW-DF2": [0.3, 1.35, -1.4, 1.1, 2.9], "r²SCAN+rVV10": [0.41, 1.48, -2.8, 0.0, 1.9], "optB88-vdW": [0.32, 1.36, -1.5, 1.1, 2.8], "RPBE": [0.26, 1.31, -0.9, 1.5, 3.2], "bonds_at_the_saddle": "C–C 2.12 Å", "log10_prefactor": 13.0}, {"step": "CHC* + H* → CH2C*", "times": "5", "rev-vdW-DF2": [0.1, 0.9, 3.8, 5.4, 6.6], "r²SCAN+rVV10": [0.18, 0.94, 3.3, 5.1, 6.3], "optB88-vdW": [-0.03, 0.91, 3.7, 5.4, 6.6], "RPBE": [-0.05, 0.89, 3.9, 5.6, 6.8], "bonds_at_the_saddle": "C–H 1.48 Å", "log10_prefactor": 13.4}, {"step": "CH2C* + H* → CH2CH*", "times": "7", "rev-vdW-DF2": [0.52, 0.62, 6.5, 7.7, 8.5], "r²SCAN+rVV10": [0.57, 0.66, 6.1, 7.3, 8.2], "optB88-vdW": [0.5, 0.62, 6.5, 7.7, 8.5], "RPBE": [0.49, 0.6, 6.7, 7.8, 8.6], "bonds_at_the_saddle": "C–H 1.52 Å", "log10_prefactor": 13.1}, {"step": "CH2CH* + H* → C2H4*", "times": "7", "rev-vdW-DF2": [0.31, 0.59, 6.7, 7.9, 8.7], "r²SCAN+rVV10": [0.35, 0.62, 6.4, 7.6, 8.4], "optB88-vdW": [0.27, 0.59, 6.7, 7.9, 8.7], "RPBE": [0.28, 0.58, 6.8, 8.0, 8.7], "bonds_at_the_saddle": "C–H 1.57 Å", "log10_prefactor": 13.1}, {"step": "C2H4* → C2H4(g)", "times": "7", "rev-vdW-DF2": [1.45, 1.45, 1.4, 4.1, 6.0], "r²SCAN+rVV10": [1.72, 1.72, -1.5, 1.7, 3.9], "optB88-vdW": [1.28, 1.28, 3.3, 5.6, 7.3], "RPBE": [0.53, 0.53, 11.2, 12.2, 12.9], "log10_prefactor": 16.9}, {"step": "Ru* → Ru(s)", "reaction_energy_eV": {"rev-vdW-DF2": -1.34, "r²SCAN+rVV10": -1.37, "optB88-vdW": -1.26, "RPBE": -1.24}}]}, {"dose": "CH3CH(CH3)OH", "sum": "7 CCHCHC(C)CHC* + 4 CH3CH(CH3)OH(g) + 9 CCHC* → 4 CH3C(CH3)O(g) + 8 CCHCHCCHC* + 7 CCHCHC*", "steps": [{"step": "CCHCHC(C)CHC* → CCHCHCCHC* + C*", "times": "7", "rev-vdW-DF2": [-0.17, 0.99, 3.0, 4.8, 6.1], "r²SCAN+rVV10": [-0.28, 1.05, 2.4, 4.3, 5.7], "optB88-vdW": [-0.17, 0.9, 4.0, 5.6, 6.8], "RPBE": [-0.19, 0.83, 4.7, 6.3, 7.3], "bonds_at_the_saddle": "C–C 2.16 Å", "log10_prefactor": 13.5}, {"step": "CH3CH(CH3)OH(g) → CH3CH(CH3)OH*", "times": "4", "rev-vdW-DF2": [-0.91, 0.0, 5.0, 5.0, 4.9], "r²SCAN+rVV10": [-1.1, 0.0, 5.0, 5.0, 4.9], "optB88-vdW": [-0.97, 0.0, 5.0, 5.0, 4.9], "RPBE": [-0.02, 0.0, 1.2, 1.4, 1.5]}, {"step": "CH3CH(CH3)OH* → CH3CH(CH3)O* + H*", "times": "4", "rev-vdW-DF2": [-0.79, 0.7, 7.7, 8.6, 9.2], "r²SCAN+rVV10": [-0.89, 0.75, 7.1, 8.1, 8.8], "optB88-vdW": [-0.75, 0.75, 7.1, 8.1, 8.8], "RPBE": [-0.51, 0.87, 5.8, 7.1, 7.9], "bonds_at_the_saddle": "O–H 1.43 Å", "log10_prefactor": 14.7}, {"step": "CH3CH(CH3)O* → CH3C(CH3)O* + H*", "times": "4", "rev-vdW-DF2": [0.11, 0.77, 6.4, 7.6, 8.4], "r²SCAN+rVV10": [0.09, 0.79, 6.2, 7.4, 8.3], "optB88-vdW": [0.22, 0.86, 5.4, 6.8, 7.7], "RPBE": [0.39, 0.96, 4.4, 5.9, 7.0], "bonds_at_the_saddle": "C–H 1.60 Å", "log10_prefactor": 14.3}, {"step": "CH3C(CH3)O* → CH3C(CH3)O(g)", "times": "4", "rev-vdW-DF2": [1.09, 1.09, 7.0, 8.9, 10.3], "r²SCAN+rVV10": [1.31, 1.31, 4.6, 7.0, 8.6], "optB88-vdW": [1.08, 1.08, 7.1, 9.0, 10.3], "RPBE": [-0.22, 0.0, 13.0, 13.1, 13.1], "log10_prefactor": 18.5}, {"step": "CCHC* + H* → CHCHC*", "times": "8", "rev-vdW-DF2": [-0.09, 0.56, 7.3, 8.3, 9.1], "r²SCAN+rVV10": [-0.06, 0.6, 6.9, 8.0, 8.8], "optB88-vdW": [-0.17, 0.56, 7.3, 8.4, 9.1], "RPBE": [-0.14, 0.56, 7.3, 8.4, 9.1], "bonds_at_the_saddle": "C–H 1.67 Å", "log10_prefactor": 13.3}, {"step": "CCHC* → CHC* + C*", "rev-vdW-DF2": [-0.33, 0.91, 4.3, 5.9, 7.1], "r²SCAN+rVV10": [-0.47, 0.86, 4.7, 6.3, 7.4], "optB88-vdW": [-0.3, 0.95, 3.9, 5.6, 6.8], "RPBE": [-0.27, 0.96, 3.7, 5.5, 6.7], "bonds_at_the_saddle": "C–C 1.90 Å", "log10_prefactor": 13.9}, {"step": "CHCHC* + C* → CCHCHC*", "times": "8", "rev-vdW-DF2": [-0.28, 1.02, 2.0, 3.9, 5.3], "r²SCAN+rVV10": [-0.14, 1.16, 0.5, 2.7, 4.2], "optB88-vdW": [-0.3, 1.04, 1.8, 3.8, 5.1], "RPBE": [-0.34, 1.01, 2.1, 4.0, 5.4], "bonds_at_the_saddle": "C–C 2.00 Å", "log10_prefactor": 12.9}, {"step": "CCHCHC* + CHC* → CCHCHCCHC*", "rev-vdW-DF2": [0.03, 1.13, 0.9, 3.0, 4.5], "r²SCAN+rVV10": [0.11, 1.23, -0.1, 2.2, 3.8], "optB88-vdW": [-0.01, 1.15, 0.8, 2.9, 4.4], "RPBE": [0.05, 1.18, 0.4, 2.6, 4.2], "bonds_at_the_saddle": "C–C 1.89 Å", "log10_prefactor": 13.0}]}]}, "competing_reactions": {"fastest_steps_of_each_reactant_and_ligand": {"Ru(EtCp)(dmpd)*": [{"step": "Ru(EtCp)(dmpd)* → Ru(CH3C(CH)CHC(CH2)CH3)(EtCp)* + H*", "values": "as above"}, {"step": "Ru(EtCp)(dmpd)* → Ru(cyclo[C(CHCH3)CHCHCHCH])(dmpd)* + H*", "rev-vdW-DF2": [-2.78, 0.31, 10.2, 10.6, 10.9], "r²SCAN+rVV10": [-3.01, 0.33, 9.9, 10.4, 10.7], "optB88-vdW": [-2.47, 0.43, 8.9, 9.5, 10.0], "RPBE": [-1.11, 0.55, 7.6, 8.4, 9.1], "bonds_at_the_saddle": "C–H 1.43 Å", "log10_prefactor": 13.3}, {"step": "Ru(EtCp)(dmpd)* → Ru(EtCp)* + dmpd*", "note": "Its top isn't a converged saddle, but is held where a learned potential's was.", "rev-vdW-DF2": [-2.82, 0.77, 5.0, 6.3, 7.2], "r²SCAN+rVV10": [-3.05, 0.83, 4.3, 5.8, 6.8], "optB88-vdW": [-2.63, 0.8, 4.6, 6.0, 7.0], "RPBE": [-2.04, 0.89, 3.7, 5.3, 6.3], "log10_prefactor": 13.1}, {"step": "Ru(EtCp)(dmpd)* → Ru(EtCp)(dmpd)(g)", "rev-vdW-DF2": [1.49, 1.49, 1.3, 4.0, 6.0], "r²SCAN+rVV10": [1.93, 1.93, -3.4, 0.2, 2.7], "optB88-vdW": [1.49, 1.49, 1.3, 4.0, 6.0], "RPBE": [-0.62, 0.0, 13.0, 13.1, 13.1], "log10_prefactor": 17.2}], "CH3CH(CH3)OH*": [{"step": "CH3CH(CH3)OH* → CH3CH(CH3)OH(g)", "rev-vdW-DF2": [0.91, 0.91, 7.3, 8.9, 9.9], "r²SCAN+rVV10": [1.1, 1.1, 5.3, 7.2, 8.5], "optB88-vdW": [0.97, 0.97, 6.7, 8.4, 9.5], "RPBE": [0.02, 0.02, 13.0, 13.1, 13.1], "log10_prefactor": 16.9}, {"step": "CH3CH(CH3)OH* → CH3CH(CH3)O* + H*", "values": "as above"}, {"step": "CH3CH(CH3)OH* → CH3CH(CH2)OH* + H*", "rev-vdW-DF2": [-0.24, 0.6, 7.2, 8.1, 8.7], "r²SCAN+rVV10": [-0.37, 0.57, 7.5, 8.3, 8.9], "optB88-vdW": [-0.09, 0.71, 6.0, 7.1, 7.9], "RPBE": [0.12, 0.86, 4.4, 5.7, 6.7], "bonds_at_the_saddle": "C–H 1.52 Å", "log10_prefactor": 13.3}], "dmpd*": [{"step": "dmpd* → CH3C(CH)CHC(CH2)CH3* + H*", "rev-vdW-DF2": [-0.44, 0.32, 10.8, 11.2, 11.5], "r²SCAN+rVV10": [-0.46, 0.3, 11.1, 11.5, 11.7], "optB88-vdW": [-0.41, 0.39, 10.1, 10.6, 11.0], "RPBE": [-0.43, 0.35, 10.5, 11.0, 11.3], "bonds_at_the_saddle": "C–H 1.56 Å", "log10_prefactor": 14.1}], "(EtCp)*": [{"step": "(EtCp)* → cyclo[C(CHCH3)CHCHCHCH]* + H*", "rev-vdW-DF2": [-0.63, 0.17, 12.1, 12.3, 12.4], "r²SCAN+rVV10": [-0.68, 0.17, 12.1, 12.2, 12.4], "optB88-vdW": [-0.57, 0.24, 11.4, 11.7, 11.9], "RPBE": [-0.48, 0.24, 11.3, 11.6, 11.8], "bonds_at_the_saddle": "C–H 1.46 Å", "log10_prefactor": 13.7}]}, "the_precursor_alone": {"about": "One dose and purge of the precursor on the clean face at 400 °C, in rev-vdW-DF2's simulation.", "gases_given_off_less_taken_up_per_nm2": {"H2(g)": 9.0, "Ru(EtCp)(dmpd)(g)": -1.3}, "left_on_each_nm2": {"CCHCHC*": 2.2, "CCHCHC(C)CHC*": 1.1, "CCHC*": 0.38, "CCHCHCCHC*": 0.095}, "one_of_its_routes": "Ru(EtCp)(dmpd)(g) → Ru(s) + CCHCHC(C)CHC* + CCHCHC* + CCHC* + 7 H2(g)", "steps": [{"step": "Ru(EtCp)(dmpd)(g) → Ru(EtCp)(dmpd)*", "values": "as above"}, {"step": "Ru(EtCp)(dmpd)* → Ru(CH3C(CH)CHC(CH2)CH3)(EtCp)* + H*", "values": "as above"}, {"step": "Ru(CH3C(CH)CHC(CH2)CH3)(EtCp)* → Ru(EtCp)* + CH3C(CH)CHC(CH2)CH3*", "values": "as above"}, {"step": "Ru(EtCp)* → Ru(cyclo[C(CHCH3)CHCHCHCH])* + H*", "values": "as above"}, {"step": "Ru(cyclo[C(CHCH3)CHCHCHCH])* → Ru* + cyclo[C(CHCH3)CHCHCHCH]*", "values": "as above"}, {"step": "CH3C(CH)CHC(CH2)CH3* → CH3C(C)CHC(CH2)CH3* + H*", "values": "as above"}, {"step": "CH3C(C)CHC(CH2)CH3* → CH3C(C)CHC(CH)CH3* + H*", "values": "as above"}, {"step": "CH3C(C)CHC(CH)CH3* → CH3C(C)CHC(C)CH3* + H*", "values": "as above"}, {"step": "cyclo[C(CHCH3)CHCHCHCH]* → cyclo[C(CHCH2)CHCHCHCH]* + H*", "values": "as above"}, {"step": "cyclo[C(CHCH2)CHCHCHCH]* → cyclo[C(CHCH)CHCHCHCH]* + H*", "values": "as above"}, {"step": "CH3C(C)CHC(C)CH3* → CH3C(C)CH* + CH3CC*", "values": "as above"}, {"step": "cyclo[C(CHCH)CHCHCHCH]* → cyclo[C(CHC)CHCHCHCH]* + H*", "values": "as above"}, {"step": "cyclo[C(CHC)CHCHCHCH]* → CHCHCHC(CH)CHC*", "values": "as above"}, {"step": "CHCHCHC(CH)CHC* → CCHCHC(CH)CHC* + H*", "values": "as above"}, {"step": "CCHCHC(CH)CHC* → CCHCHC(C)CHC* + H*", "values": "as above"}, {"step": "CH3C(C)CH* → CH3C(C)C* + H*", "values": "as above"}, {"step": "CH3C(C)C* → CH3CC* + C*", "values": "as above"}, {"step": "CH3CC* → CH3C* + C*", "times": "2", "values": "as above"}, {"step": "CH3C* → CH2C* + H*", "times": "2", "values": "as above"}, {"step": "CH2C* → CHC* + H*", "times": "2", "rev-vdW-DF2": [-0.1, 0.81, 6.2, 7.5, 8.4], "r²SCAN+rVV10": [-0.18, 0.77, 6.6, 7.8, 8.7], "optB88-vdW": [0.03, 0.94, 4.8, 6.3, 7.4], "RPBE": [0.05, 0.93, 4.9, 6.4, 7.4], "bonds_at_the_saddle": "C–H 1.48 Å", "log10_prefactor": 14.6}, {"step": "CHC* + C* → CCHC*", "times": "2", "rev-vdW-DF2": [0.33, 1.23, 0.0, 2.3, 3.9], "r²SCAN+rVV10": [0.47, 1.34, -1.1, 1.4, 3.1], "optB88-vdW": [0.3, 1.25, -0.1, 2.2, 3.8], "RPBE": [0.27, 1.23, 0.1, 2.3, 3.9], "bonds_at_the_saddle": "C–C 1.90 Å", "log10_prefactor": 13.1}, {"step": "CCHC* + H* → CHCHC*", "values": "as above"}, {"step": "CHCHC* + C* → CCHCHC*", "values": "as above"}, {"step": "2 H* → H2*, with no saddle by assumption", "times": "7", "note": "Many starts of H2* fell apart as they relaxed on the learned potential PET-MAD, so the simulation lets it split and rejoin with no saddle, beside any path that has one. DFT didn't test that.", "reaction_energy_eV": {"rev-vdW-DF2": 0.71, "r²SCAN+rVV10": 0.77, "optB88-vdW": 0.67, "RPBE": 0.66}}, {"step": "H2* → H2(g)", "times": "7", "rev-vdW-DF2": [0.52, 0.52, 9.1, 9.9, 10.5], "r²SCAN+rVV10": [0.69, 0.69, 7.3, 8.5, 9.3], "optB88-vdW": [0.44, 0.44, 9.9, 10.6, 11.1], "RPBE": [0.28, 0.28, 11.6, 12.0, 12.3], "log10_prefactor": 14.5}, {"step": "Ru* → Ru(s)", "values": "as above"}]}, "by_thermodynamics": {"about": "Each reactant's most favourable overall reaction by itself or with the film, whatever its rate, among the calculated solids and this network's gases, by rev-vdW-DF2's free energy at 300 °C.", "Ru(EtCp)(dmpd)": {"reaction": "Ru(EtCp)(dmpd)(g) → Ru(s) + 9 C(s) + 5 CH4(g)", "electronic energy, and free energy at 200, 300 and 400 °C with each gas at 1 bar, in eV": {"rev-vdW-DF2": [-5.27, -7.92, -8.41, -8.88], "r²SCAN+rVV10": [-5.35, -8.01, -8.5, -8.97], "optB88-vdW": [-5.42, -8.07, -8.56, -9.03], "RPBE": [-4.61, -7.27, -7.76, -8.23]}, "agreement": "The functionals agree on the sign at 300 °C, where they differ by up to 0.80 eV, or 10% of its mean size."}, "CH3CH(CH3)OH": {"reaction": "CH3CH(CH3)OH(g) → 1/2 C(s) + 1/2 CO2(g) + 2 CH4(g)", "electronic energy, and free energy at 200, 300 and 400 °C with each gas at 1 bar, in eV": {"rev-vdW-DF2": [-0.65, -1.7, -1.89, -2.07], "r²SCAN+rVV10": [-0.63, -1.68, -1.87, -2.05], "optB88-vdW": [-0.7, -1.75, -1.94, -2.12], "RPBE": [-0.94, -1.99, -2.18, -2.36]}, "agreement": "The functionals agree on the sign at 300 °C, where they differ by up to 0.31 eV, or 16% of its mean size."}}, "decomposition_in_the_gas": {"method": "Single points in Gaussian bases in our DFT code, on PBE0-D3(BJ) structures, for the single steps that a search with the learned potential OrbMol-v2 found likeliest. Saddles have transition-state theory's rates, and bonds that break without one a ceiling, from rejoining at every collision. The rates are for 10 Pa of the vapour in 100 Pa of N2, and are forward ones alone, so less is lost where the products rejoin. Surfaces, chains and routes of several steps aren't counted, and can be far faster. Against 5 measured rates of silanes' and aluminium alkyls' eliminations at high pressure, the rates were off by a mean factor of 18.1 in ωB97M-V, 19.8 in PBE0-D3(BJ) and 86.0 in r²SCAN-D4. As free-energy barriers, in ωB97M-V, 8 differences between them of over 0.2 eV (0.68 on average) were 29% off, and 100% had the right sign. So ωB97M-V missed our pass mark (tenfold, with differences under 50% off and 85% right in sign). No transition metal's rate was checked, nor the slowing at low pressure. These rates aren't in the simulation.", "Ru(EtCp)(dmpd)": {"fastest_at_400_°C": "Ru(EtCp)(dmpd) → Ru(cyclo[C(CH2)CHCHCHCH])(dmpd) + CH3", "log10 of a ceiling on the calculated channels' forward rate per second at 200, 300 and 400 °C": {"ωB97M-V": [-18.6, -11.9, -7.2], "PBE0-D3(BJ)": [-16.9, -10.5, -6.0], "r²SCAN-D4": [-13.4, -7.6, -3.6], "ωB97M(2)": [-18.8, -12.1, -7.4]}}, "CH3CH(CH3)OH": {"fastest_at_400_°C": "CH3CH(CH3)OH → CH3CHCH2 + H2O", "log10 of the calculated channels' forward rate per second at 200, 300 and 400 °C": {"ωB97M-V": [-16.1, -10.9, -7.3], "PBE0-D3(BJ)": [-15.7, -10.5, -6.9], "r²SCAN-D4": [-14.0, -9.2, -5.6], "ωB97M(2)": [-16.6, -11.3, -7.6], "CCSD(T)": [-16.9, -11.6, -7.8]}}}}, "simulated_growth": {"about": "Simulated every 25 °C. Growth is the metal's atoms a nm² in the last cycle, and counts from 0.15. It's unlimited, as in chemical vapour deposition, if it's over 30 or if a dose of the precursor by itself still deposits over a quarter as much after 200 to 1,900 s of it, on the shared steps, which lack any traps or routes that this cycle's add. That deposit may then still be changing, by tenfold or more. What one reactant deposits otherwise is named at about that share, and etching is a net loss of the metal. Such rates assume an endless supply of gas. Self-limited growth needn't be saturated, since the cycle may clear the residues that stop a reactant by itself. A window is where growth is self-limited, the metal's share of the deposit is within 9 at.% of the film's, the precursor doesn't go on depositing with its residues, and no foreign solid is named. One is named only if it's favoured at the end of every dose (in unlimited growth, of the precursor's), among the elements and the incomplete set of compounds, nearly all binary, that were calculated. The face also has to hold over one atom a nm² of each of its foreign elements, even if only in whole ligands, so a solid may be favoured within a window too. Of several, the one that gains most for each of its atoms is named, though another may be more stable. All four functionals put every checked deposition from a halide, a carbonyl or RuO4 too far uphill, by about half of its enthalpy's mean size, so a lack of growth, or etching, may be false even where they agree.", "doubt": "The precursor's carbon has no sink in the model's main runs, so any that stays shuts the face, and limits the growth by assumption. A lack of deposition by the precursor alone, or a window's upper end, is therefore no sign that it's stable. In the other limit, if its carbon can also become graphite with no barrier, which may be too easy, the precursor alone first goes on depositing at 250 °C in rev-vdW-DF2. Only bare C atoms and chains become graphite, so any other fragments can jam the face, and delay that by over 100 K.", "rev-vdW-DF2": {"outcomes": {"50 to 650 °C": "no growth of Ru, with solid C favoured"}, "°C": [100, 150, 200, 250, 300, 350, 400], "Ru in a cycle": [0, 0, 0, 0, 0, 0, 0], "Ru from the precursor alone, with no sink for its carbon": [0, 0, 0, 0, 0, 0, 0], "Ru from the precursor alone, if its residues can form solids, and its carbon graphite, with no barrier": [0, 0, 0, 1.5, 3.6, 25, 530], "C left in broken ligands by its first dose": [20, 20, 20, 19, 19, 19, 19], "at_400_°C_where_the_cycles_give_no_growth": {"left_on_each_nm2": {"CCHCHC(C)CHC*": 2.2, "CCHCHC*": 0.83, "CCHC*": 0.37}, "most_limiting_step": "The face is still slowly filling with C, of which the doses remove less than they bring."}}, "r²SCAN+rVV10": {"outcomes": {"50 to 650 °C": "no growth of Ru, with solid C favoured"}, "°C": [100, 150, 200, 250, 300, 350, 400], "Ru in a cycle": [0, 0, 0, 0, 0, 0, 0], "Ru from the precursor alone, with no sink for its carbon": [0, 0, 0, 0, 0, 0, 0], "Ru from the precursor alone, if its residues can form solids, and its carbon graphite, with no barrier": [0, 0, 0, 0, 1.6, 4.0, 42], "C left in broken ligands by its first dose": [21, 20, 20, 20, 19, 19, 19], "at_400_°C_where_the_cycles_give_no_growth": {"left_on_each_nm2": {"CCHCHC(C)CHC*": 1.7, "CCHCHC*": 1.5, "CCHC*": 0.37, "CCHCHCCHC*": 0.07}, "most_limiting_step": "The face is still slowly filling with C, of which the doses remove less than they bring."}}, "optB88-vdW": {"outcomes": {"50 to 650 °C": "no growth of Ru, with solid C favoured"}, "°C": [100, 150, 200, 250, 300, 350, 400], "Ru in a cycle": [0, 0, 0, 0, 0, 0, 0], "Ru from the precursor alone, with no sink for its carbon": [0, 0, 0, 0, 0, 0, 0], "Ru from the precursor alone, if its residues can form solids, and its carbon graphite, with no barrier": [0, 0, 0, 1.2, 3.9, 30, 380], "C left in broken ligands by its first dose": [18, 18, 18, 18, 18, 18, 18], "at_400_°C_where_the_cycles_give_no_growth": {"left_on_each_nm2": {"CCHCHC(C)CHC*": 2.3, "CCHCHC*": 0.73, "CCHC*": 0.25}, "most_limiting_step": "The face is still slowly filling with C, of which the doses remove less than they bring."}}, "RPBE": {"outcomes": {"50 to 625 °C": "no growth of Ru", "650 °C": "no growth of Ru, with solid C favoured"}, "°C": [100, 150, 200, 250, 300, 350, 400], "Ru in a cycle": [0, 0, 0, 0, 0, 0, 0], "Ru from the precursor alone, with no sink for its carbon": [0, 0, 0, 0, 0, 0, 0], "Ru from the precursor alone, if its residues can form solids, and its carbon graphite, with no barrier": [0, 0, 0, 0, 0, 0, 0], "C left in broken ligands by its first dose": [0, 0, 0, 0, 0, 0, 0], "at_400_°C_where_the_cycles_give_no_growth": {"left_on_each_nm2": {"C*": 0.055}, "most_limiting_step": "Ru(EtCp)(dmpd)* → Ru(cyclo[C(CHCH3)CHCHCHCH])(dmpd)* + H*, in the dose and purge of Ru(EtCp)(dmpd). Its barrier on the bare face is 0.55 eV. Made ten times faster both ways, it raises the growth a few cycles later from 2.2e-08 to 2.2e-07, the most of 52 tried that pile up no residue. Over the last 20 of 200 more cycles the mean growth is 2.1e-07 with that haste, and 2.1e-08 without."}}, "rev-vdW-DF2, if every adsorbate crowds every other": {"50 to 650 °C": "no growth of Ru, with solid C favoured"}}, "one_simulated_cycle": {"about": "Cycle 100 of rev-vdW-DF2's simulation at 400 °C, on each nm². Only the largest amounts are given.", "doses": [{"dose": "Ru(EtCp)(dmpd)", "gases_given_off_less_taken_up": {}, "left_after_its_purge": {"CCHCHC(C)CHC*": 2.2, "CCHCHC*": 0.82, "CCHC*": 0.37}}, {"dose": "CH3CH(CH3)OH", "gases_given_off_less_taken_up": {}, "left_after_its_purge": {"CCHCHC(C)CHC*": 2.2, "CCHCHC*": 0.83, "CCHC*": 0.37}}]}, "simulated_window_up_to_400_°C": {"rev-vdW-DF2": "none", "r²SCAN+rVV10": "none", "optB88-vdW": "none", "RPBE": "none", "agreement": "No functional has one.", "rev-vdW-DF2, if every adsorbate crowds every other": "none"}}